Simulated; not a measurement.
{"title": "The residual resistivity of Al (fcc) with Mo on sites of Al, 5.8 for each 100 of all its sites", "composition, at.%": {"Al": 94.2, "Mo": 5.8}, "the perfect crystal": "Al (fcc), Fm-3m (225)", "series": ["The residual resistivity of Al (fcc) with Mo on sites of Al", "The residual resistivity of Al (fcc) with defects, about 6 for each 100 of all the crystal's sites", "The residual resistivity of metals with Mo on sites of the host, about 6 for each 100 of all the crystal's sites"], "method": "The Kubo–Greenwood formula, summed by our own script on the levels and velocities of plane-wave PAW DFT in VASP 6.6.1, in r²SCAN, PBEsol and LDA, all on structures that PBEsol relaxed at 400 eV on 2×2×2 k-points. Each method has one self-consistent run on each cell, on 8 other inequivalent k-points, at 400 eV, with a Gaussian smearing of 0.1 eV and the PBE PAW datasets Al and Mo. The runs have no spin, and no moments were tried. A periodic cell conducts perfectly by itself, so each one's conductivity, as a mean over directions, was summed with an added scattering rate η of 0.1 to 0.5 eV (a Lorentzian's half width), and fitted to 1/(ρ + aη) + cη. The result is the cells' mean ρ, and the extrapolation is our own. The atoms are at rest, so it leaves out phonons, as well as grain boundaries, surfaces, spin–orbit coupling and localisation beyond the cell.", "structures found by": "Three supercells of different shapes each had 208 Al sites. In each, 12 random Al atoms were replaced by Mo. Each cell was shaken and relaxed on the learned potential PET-MAD, and PBEsol then relaxed its atoms and its cell. The disorder is frozen in, and wasn't annealed. We didn't calculate whether the crystal would hold so much, or would hold it in this form, so a real film may instead have other defects, clusters or a second phase.", "our tests": "We compared about 680 of our results with about 3 defects for each 100 sites, in PBEsol, with the dilute limit by another method and program, which they needn't match exactly. In hosts with ample carriers, about 530 defects with no spin gave a median of 0.99 times that limit, with four fifths between 0.78 and 1.22 times, and all between 0.3 and 2.5. Another 70 weak scatterers, whose limit is under 5 µΩ·cm, gave 0.8 to 2.3 times, and 34 that were run with spin 0.2 to 1.9. In semimetals and other hosts with few carriers, 46 gave 0.1 to 3.3 times. That leaves out the cases that we call unresolved and ten whose guests lay in another place, and no larger amount was compared. The functionals share these errors, so their spread is no bound on them.", "lab check": "This method narrowly passed its lab check on crystals. r²SCAN (or PBEsol, for three with moments) was off by a factor of 1.32 on average, where our limit for passing is 1.35, against the measured residual resistivities of 21 crystals with 2 to 26% of vacancies or solutes. It gave 0.6 to 1.3 times the measured value, but 3.5 times for one nitride whose perfect crystal is unstable. It put in the right order all ten pairs that differ only in amount, and whose measured values differ by over 20%. None had interstitials or exchanged atoms, and none was of NiAl, TiN, Ru, Mo, Rh or Ir.", "results": {"r²SCAN": {"the residual resistivity, in µΩ·cm": 47.3, "the same from each cell alone, µΩ·cm": [52.0, 45.6, 44.4], "the same from η of 0.2 to 0.6 eV, µΩ·cm": 48.4, "the same for the perfect crystal, which should give zero, µΩ·cm": 0.0, "states at the Fermi level, per eV and atom": 0.38, "the perfect crystal's states there": 0.41}, "PBEsol": {"the residual resistivity, in µΩ·cm": 45.4, "the same from each cell alone, µΩ·cm": [50.3, 44.2, 41.8], "the same from η of 0.2 to 0.6 eV, µΩ·cm": 46.5, "the same for the perfect crystal, which should give zero, µΩ·cm": 0.1, "states at the Fermi level, per eV and atom": 0.41, "the perfect crystal's states there": 0.43}, "LDA": {"the residual resistivity, in µΩ·cm": 45.1, "the same from each cell alone, µΩ·cm": [50.1, 44.0, 41.2], "the same from η of 0.2 to 0.6 eV, µΩ·cm": 46.1, "the same for the perfect crystal, which should give zero, µΩ·cm": 0.1, "states at the Fermi level, per eV and atom": 0.41, "the perfect crystal's states there": 0.42}}, "the methods' range, as % of their mean": 5, "the resistivity over the number of defects for each 100 of all the sites, µΩ·cm": {"r²SCAN": 8.2, "PBEsol": 7.9, "LDA": 7.8}, "each element's rough share of the states at the Fermi level within the atoms' spheres, in r²SCAN, %": {"Al": 55, "Mo": 46}, "the relaxed cells, in PBEsol": {"density, g/cm³": 3.23, "the perfect crystal's density, g/cm³": 2.76, "swelling over the perfect crystal with as many sites, % by volume (unsure by 0.5 points or more)": -1.8, "the largest principal strain of any cell against the perfect crystal, at equal volumes, % (unsure by up to 2 points)": 0.7, "rms move of the atoms from their sites, Å": 0.09, "shortest and typical distance from an atom of the first element to the nearest of the second, Å": {"Mo–Mo": [3.08, 3.55], "Mo–Al": [2.65, 2.7], "Al–Al": [2.64, 2.77]}}, "the first cell": {"vectors, Å": [[4.014, -10.011, 9.97], [3.974, -7.986, -11.925], [14.01, 6.011, 0.019]], "atoms, Å": [["Al", 17.98, -3.97, -9.96], ["Al", 18.0, -5.96, -7.94], ["Al", 18.02, -7.96, -5.91], ["Al", 16.01, -11.97, -3.9], ["Al", 17.98, -10.05, -3.87], ["Al", 19.98, -8.06, -3.88], ["Al", 15.95, -13.92, -1.89], ["Al", 19.92, -10.05, -1.92], ["Al", 11.92, -5.93, -9.86], ["Al", 13.98, -3.95, -9.9], ["Al", 15.95, -1.98, -9.96], ["Al", 10.01, -10.0, -7.86], ["Al", 11.95, -7.98, -7.83], ["Al", 13.98, -5.97, -7.89], ["Al", 16.0, -3.95, -7.93], ["Al", 9.96, -12.02, -6.0], ["Al", 12.0, -10.09, -6.01], ["Al", 14.03, -7.99, -5.96], ["Al", 16.02, -5.97, -5.93], ["Al", 18.0, -3.96, -5.86], ["Al", 10.04, -13.94, -3.99], ["Al", 12.04, -11.95, -4.01], ["Al", 14.01, -9.99, -3.96], ["Al", 16.0, -8.03, -3.97], ["Al", 18.03, -5.97, -3.92], ["Al", 10.06, -15.93, -1.94], ["Al", 12.01, -13.9, -1.95], ["Al", 13.94, -11.95, -1.89], ["Al", 16.02, -10.03, -1.88], ["Al", 17.95, -7.97, -1.93], ["Al", 16.06, -12.03, 0.11], ["Al", 17.95, -10.01, 0.0], ["Al", 20.0, -8.02, 0.0], ["Al", 6.04, -7.97, -9.91], ["Al", 8.03, -5.99, -9.87], ["Al", 9.84, -3.81, -9.78], ["Al", 5.96, -9.97, -7.96], ["Al", 8.05, -8.06, -7.86], ["Al", 9.93, -6.0, -7.88], ["Al", 11.98, -3.91, -7.89], ["Al", 14.05, -1.92, -7.86], ["Al", 15.98, 0.01, -7.99], ["Al", 5.96, -11.94, -5.9], ["Al", 8.0, -9.97, -5.91], ["Al", 11.89, -5.96, -5.96], ["Al", 13.98, -3.91, -5.91], ["Al", 16.01, -1.92, -5.84], ["Al", 7.95, -11.95, -3.98], ["Al", 10.09, -10.0, -4.02], ["Al", 12.0, -8.0, -4.04], ["Al", 13.96, -6.03, -3.98], ["Al", 15.95, -4.02, -3.94], ["Al", 8.01, -13.97, -1.96], ["Al", 9.99, -11.96, -1.96], ["Al", 12.02, -9.93, -1.95], ["Al", 14.04, -8.02, -1.88], ["Al", 15.99, -6.04, -1.94], ["Al", 18.0, -3.97, -1.99], ["Al", 8.01, -15.99, 0.03], ["Al", 10.12, -13.95, 0.04], ["Al", 14.05, -10.05, 0.09], ["Al", 17.95, -6.03, 0.02], ["Al", 15.98, -9.97, 1.99], ["Al", 17.96, -8.03, 2.01], ["Al", 3.97, -7.98, -7.9], ["Al", 6.04, -5.99, -7.91], ["Al", 5.97, -8.01, -5.9], ["Al", 8.06, -6.04, -5.98], ["Al", 9.93, -3.89, -6.07], ["Al", 11.96, -1.94, -5.92], ["Al", 14.02, 0.03, -5.87], ["Al", 8.03, -8.09, -4.02], ["Al", 9.98, -6.03, -4.0], ["Al", 11.93, -3.96, -3.95], ["Al", 14.04, -1.92, -3.89], ["Al", 5.96, -11.97, -2.0], ["Al", 7.96, -10.01, -2.01], ["Al", 10.01, -8.04, -1.95], ["Al", 11.99, -6.04, -1.97], ["Al", 14.0, -3.99, -1.96], ["Al", 16.04, -1.95, -1.96], ["Al", 7.96, -12.01, 0.03], ["Al", 10.02, -10.02, 0.04], ["Al", 11.96, -7.94, 0.09], ["Al", 14.03, -6.02, 0.03], ["Al", 15.99, -3.99, 0.01], ["Al", 7.97, -14.03, 2.01], ["Al", 10.1, -12.07, 1.93], ["Al", 12.09, -10.06, 1.92], ["Al", 14.01, -7.97, 1.98], ["Al", 16.01, -6.06, 2.0], ["Al", 17.96, -3.98, 1.99], ["Al", 13.98, -10.03, 3.98], ["Al", 15.97, -8.05, 4.12], ["Al", 18.01, -6.06, 4.03], ["Al", 3.99, -5.97, -5.89], ["Al", 6.06, -3.98, -5.98], ["Al", 8.06, -2.02, -6.13], ["Al", 4.01, -7.97, -3.95], ["Al", 6.12, -5.96, -4.0], ["Al", 8.04, -3.95, -3.97], ["Al", 9.92, -2.02, -3.9], ["Al", 11.89, -0.03, -3.9], ["Al", 14.01, 1.98, -3.9], ["Al", 5.99, -8.03, -2.05], ["Al", 8.03, -6.1, -2.01], ["Al", 9.95, -3.96, -1.98], ["Al", 12.04, -1.95, -1.95], ["Al", 14.04, 0.02, -1.94], ["Al", 5.97, -10.0, 0.05], ["Al", 7.99, -8.05, 0.02], ["Al", 9.95, -5.97, 0.01], ["Al", 11.98, -3.95, -0.02], ["Al", 14.05, -1.91, 0.0], ["Al", 5.95, -12.05, 2.03], ["Al", 8.02, -10.06, 2.03], ["Al", 9.99, -7.97, 2.04], ["Al", 11.96, -5.92, 2.02], ["Al", 14.03, -3.96, 1.95], ["Al", 16.02, -1.9, 1.95], ["Al", 8.02, -12.07, 4.01], ["Al", 10.1, -10.08, 3.95], ["Al", 12.01, -7.99, 4.0], ["Al", 14.02, -5.98, 3.99], ["Al", 16.04, -4.0, 3.97], ["Al", 13.96, -8.03, 6.07], ["Al", 16.01, -6.01, 6.06], ["Al", 18.03, -3.98, 6.02], ["Al", 16.0, 1.94, -5.88], ["Al", 3.99, -4.01, -3.94], ["Al", 6.05, -2.05, -3.97], ["Al", 8.0, -0.09, -3.96], ["Al", 4.03, -6.01, -2.0], ["Al", 6.03, -4.02, -2.01], ["Al", 9.9, -0.08, -1.94], ["Al", 11.98, 1.97, -1.89], ["Al", 14.0, 4.01, -1.93], ["Al", 4.0, -7.95, -0.02], ["Al", 6.09, -5.99, -0.01], ["Al", 7.99, -3.99, -0.07], ["Al", 9.9, -2.04, 0.0], ["Al", 11.89, -0.05, 0.05], ["Al", 14.04, 1.97, 0.02], ["Al", 6.02, -7.98, 2.02], ["Al", 8.01, -5.98, 2.06], ["Al", 9.9, -3.98, 2.01], ["Al", 11.96, -2.02, 2.03], ["Al", 14.04, 0.02, 1.97], ["Al", 5.99, -10.01, 3.98], ["Al", 8.05, -8.05, 4.02], ["Al", 9.96, -5.84, 4.06], ["Al", 12.02, -3.98, 4.02], ["Al", 14.04, -1.99, 3.98], ["Al", 15.99, 0.01, 4.05], ["Al", 6.01, -11.96, 5.98], ["Al", 8.06, -10.04, 5.98], ["Al", 10.05, -8.03, 5.98], ["Al", 11.99, -5.94, 6.01], ["Al", 14.07, -4.01, 5.96], ["Al", 16.02, -2.04, 6.03], ["Al", 11.97, -7.93, 8.01], ["Al", 13.99, -5.96, 8.03], ["Al", 15.99, -4.02, 8.06], ["Al", 1.99, -4.01, -1.97], ["Al", 3.95, -2.0, -2.0], ["Al", 6.05, -0.04, -2.01], ["Al", 3.98, -4.01, -0.05], ["Al", 6.03, -2.03, -0.03], ["Al", 7.96, -0.06, -0.02], ["Al", 9.91, 1.96, 0.04], ["Al", 11.96, 4.03, 0.04], ["Al", 4.0, -5.97, 1.93], ["Al", 6.03, -4.01, 1.98], ["Al", 7.96, -2.02, 2.11], ["Al", 9.92, -0.05, 2.05], ["Al", 11.99, 1.98, 1.96], ["Al", 3.98, -7.98, 3.97], ["Al", 6.03, -5.98, 3.98], ["Al", 9.94, -2.14, 4.06], ["Al", 12.02, 0.0, 4.01], ["Al", 6.04, -7.96, 5.95], ["Al", 8.07, -5.86, 5.92], ["Al", 12.02, -2.04, 5.99], ["Al", 6.04, -9.95, 7.98], ["Al", 8.05, -7.96, 7.93], ["Al", 10.01, -5.92, 7.97], ["Al", 2.01, -1.93, 0.0], ["Al", 4.05, 0.0, -0.02], ["Al", 6.0, 2.04, 0.01], ["Al", 1.99, -4.04, 1.94], ["Al", 4.02, -2.04, 1.98], ["Al", 6.03, -0.03, 2.0], ["Al", 3.93, -4.01, 3.99], ["Al", 3.98, -6.0, 6.01], ["Al", 4.03, -8.01, 8.01], ["Al", 4.03, -7.95, -11.91], ["Mo", 17.96, -12.05, -1.94], ["Mo", 10.03, -8.02, -5.91], ["Mo", 11.95, -11.88, -0.11], ["Mo", 15.99, -8.0, 0.04], ["Mo", 14.14, -11.91, 2.05], ["Mo", 7.93, -4.11, -7.93], ["Mo", 5.98, -10.0, -3.96], ["Mo", 16.03, 0.04, -3.86], ["Mo", 16.06, 0.05, -0.02], ["Mo", 7.93, -2.04, -1.97], ["Mo", 7.88, -4.02, 3.93], ["Mo", 10.13, -3.97, 6.07]]}, "run_times": ["relaxations with the learned potential PET-MAD, and not DFT, 4 runs (208 atoms): 32 to 49 s each on 4 vCPUs (AMD EPYC).", "PBEsol relaxation, in VASP, 4 runs (208 atoms): 243 to 1,096 s each on 32 vCPUs (AMD EPYC).", "r²SCAN single point with optical matrix elements, in VASP, 6 runs (208 atoms): 614 to 2,264 s each on 32 vCPUs (AMD EPYC).", "PBEsol single point with optical matrix elements, in VASP, 6 runs (208 atoms): 307 to 1,620 s each on 32 vCPUs (AMD EPYC, Intel Xeon).", "LDA single point with optical matrix elements, in VASP, 6 runs (208 atoms): 200 to 1,191 s each on 32 vCPUs (AMD EPYC)."]}